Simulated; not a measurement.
{"formula": "Ag2CdGeTe4", "space_group": "I-4", "property": "Seebeck coefficient against doping and temperature", "of": {"carriers": "electrons"}, "method": {"name": "Boltzmann equation at a constant relaxation time, on r²SCAN's bands with spin–orbit coupling and without rVV10", "program": "The DFT code and BoltzTraP2 26.3.1", "known_error": "In our tests on 18 doped crystals with gaps under 1 eV in r²SCAN, it missed 76 measured coefficients by 24 μV/K in the median, and nine in ten by under 100."}, "notes": ["BoltzTraP2 interpolated the bands from 196 k-points that symmetry leaves distinct, and misses further points near the edges by about 2 meV.", "The undoped values hang on the gap, and the coefficient above all on the assumption that electrons and holes have the same relaxation time. At 300 K they hold only for a perfect crystal, since a real one's defects can outnumber so few carriers.", "Each mass is that of one parabolic band with as many electrons and the same conductivity or Seebeck coefficient. Those are of the electrons alone, and count the undoped crystal's own among them.", "The values without an axis are for grains of all orientations side by side.", "While one sign of carrier conducts, the coefficient depends on how the relaxation time changes with energy, and not on its length. The second set of values has scattering in proportion to the density of states, which in doped crystals missed measurements by more, nearly always falling short, and sometimes had the wrong sign.", "Doping only moves the Fermi level in the static crystal's bands, which is crude at 10²¹ per cm³. Phonon drag and polarons are left out, and whether the crystal can be so doped or so heated isn't calculated.", "The remaining notes are on the crystal's structure and ground state.", "The ground state's two gaps alone don't show whether spin–orbit coupling has inverted the bands.", "r²SCAN+rVV10 puts Cu's and Ag's filled d levels too high, so such a compound's gap is typically 0.6 to 1.1 eV too narrow, and can close.", "With spin–orbit coupling a gap in r²SCAN+rVV10 is usually too narrow, unless the bands are inverted, so it needn't be nearer the real one than the gap without."], "caution": "Some of these results are doubtful; see the notes after them.", "structure": {"cell": {"a": 6.387, "c": 12.422}, "sites": [["Ag", "2a", 0, 0, 0], ["Ag", "2c", 0, 0.5, 0.25], ["Cd", "2b", 0, 0, 0.5], ["Ge", "2d", 0, 0.5, 0.75], ["Te", "8g", 0.2334, 0.2579, 0.8699]], "relaxed_in": "r²SCAN+rVV10", "starting_structure": "a calculated one, made by putting other elements into a structure from the Materials Project or the Crystallography Open Database and relaxing it with the learned potential PET-OMat"}, "values": {"net_doping_per_cm3": [1e+18, 1e+19, 1e+20, 1e+21], "seebeck_coefficient_microvolt_per_K": {"300 K": [-152, -115, -68, null], "600 K": [-188, -216, -128, -58], "900 K": [-77, -168, -177, -79]}, "seebeck_coefficient_with_scattering_by_density_of_states_microvolt_per_K": {"300 K": [-62, 50, 5, null], "600 K": [-134, -30, 51, 21], "900 K": [-108, -80, 26, 36]}, "seebeck_coefficient_by_axis_microvolt_per_K": {"a": {"300 K": [-154, -120, -73, null], "600 K": [-201, -227, -138, -65], "900 K": [-103, -190, -191, -86]}, "c": {"300 K": [-147, -105, -57, null], "600 K": [-163, -193, -100, -20], "900 K": [-19, -113, -136, -33]}}, "conductivity_over_relaxation_time_1e18_per_ohm_m_s": {"300 K": [0.37, 1.8, 8.6, null], "600 K": [0.38, 1.3, 7.3, 31], "900 K": [1.2, 1.4, 6.0, 29]}, "conductivity_over_relaxation_time_by_axis_1e18_per_ohm_m_s": {"a": {"300 K": [0.36, 1.8, 9.1, null], "600 K": [0.38, 1.3, 8.0, 41], "900 K": [1.2, 1.5, 6.7, 38]}, "c": {"300 K": [0.4, 1.8, 7.5, null], "600 K": [0.38, 1.2, 6.0, 13], "900 K": [1.1, 1.3, 4.5, 13]}}, "undoped_seebeck_coefficient_microvolt_per_K": {"300 K": -255, "600 K": -129, "900 K": -63}, "undoped_seebeck_coefficient_with_scattering_by_density_of_states_microvolt_per_K": {"300 K": -294, "600 K": -156, "900 K": -111}, "undoped_seebeck_coefficient_by_axis_microvolt_per_K": {"a": {"300 K": -263, "600 K": -143, "900 K": -89}, "c": {"300 K": -242, "600 K": -103, "900 K": -5}}, "undoped_conductivity_over_relaxation_time_1e18_per_ohm_m_s": {"300 K": 0.021, "600 K": 0.32, "900 K": 1.1}, "undoped_conductivity_over_relaxation_time_by_axis_1e18_per_ohm_m_s": {"a": {"300 K": 0.02, "600 K": 0.31, "900 K": 1.2}, "c": {"300 K": 0.023, "600 K": 0.32, "900 K": 1.1}}, "undoped_carriers_of_each_sign_per_cm3": {"300 K": 4e+16, "600 K": 1.5e+18, "900 K": 9e+18}, "fermi_level_above_the_conduction_band_bottom_eV": {"300 K": [0.05, 0.15, 0.28, null], "600 K": [0.0, 0.09, 0.25, 0.5], "900 K": [-0.01, 0.03, 0.19, 0.47]}, "conductivity_mass_in_electron_masses": {"300 K": [0.076, 0.16, 0.33, null], "600 K": [0.18, 0.23, 0.38, 0.9], "900 K": [0.34, 0.36, 0.48, 0.96]}, "seebeck_mass_in_electron_masses": {"300 K": [0.062, 0.2, 0.5, null], "600 K": [0.19, 0.27, 0.53, 0.99], "900 K": [0.4, 0.43, 0.59, 0.91]}, "highest_power_factor_over_relaxation_time_1e10_W_per_m_K2_s": {"300 K": 4.2, "600 K": 12, "900 K": 21}, "doping_at_that_power_factor_per_cm3": {"300 K": 6e+19, "600 K": 1e+20, "900 K": 3e+20}, "seebeck_coefficient_at_that_power_factor_microvolt_per_K": {"300 K": -85, "600 K": -118, "900 K": -127}, "with_a_coefficient_of_at_least_100_microvolt_per_K": {"highest_power_factor_over_relaxation_time_1e10_W_per_m_K2_s": {"300 K": 3.9}, "doping_at_that_power_factor_per_cm3": {"300 K": 3e+19}, "seebeck_coefficient_at_that_power_factor_microvolt_per_K": {"300 K": -101}}, "gap_of_these_bands_eV": 0.19}, "ground_state": {"method": "r²SCAN+rVV10", "program": "dft", "energy_above_hull_meV_per_atom": 6, "magnetic_order": "none"}, "notes_on_the_results": {"notes": ["The undoped crystal's own electrons and holes change the coefficient by 10 μV/K or more up to 10¹⁸ per cm³ at 600 K and up to 10¹⁹ at 900 K, and the second set's often at heavier doping and lower temperature too. Those values hang on the gap, and on giving electrons and holes the same relaxation time. r²SCAN usually makes a gap too narrow. HSE06 gives these bands a gap of 0.61 eV.", "The bands have a gap of 0.19 eV, against a gap of 0.38 eV without spin–orbit coupling.", "Within 0.3 eV of their bottom, the conduction bands have minima at Γ (one valley) and at the zone-boundary point k = (0.5, 0.5, 0) (2 valleys, 0.17 eV higher). Here k is in the reciprocal axes of the conventional cell. Valleys with a barrier of under 15 meV between them count as one.", "A null Seebeck coefficient at one doping is where the Fermi level would lie over 0.5 eV beyond the gap, which wasn't calculated.", "The highest power factor is sought among the dopings of 10¹⁷ to 10²¹ per cm³ that give the coefficient the carriers' own sign, and leave the Fermi level within 0.5 eV of the gap. At 300 K its coefficient is under 100 μV/K in size, so the carriers' own conduction of heat would leave a poor thermoelectric."]}, "run_times": {"this_property": ["r²SCAN single point, 2 runs (8 atoms): 9 s (36 k-points) and 17 s (144 k-points) on 4 vCPUs (AMD EPYC).", "r²SCAN single point with band energies, 3 runs (8 atoms, 5×5×5 k-mesh): from 14 s (bands at 3 k-points) to 35 s (bands at 80 k-points) on 4 vCPUs (AMD EPYC), summing to 65 s.", "r²SCAN+SOC single point with band energies, 4 runs (8 atoms, 75 k-points): from 15 s (bands at 15 k-points) to 50 s (bands at 107 k-points) on 16 vCPUs (AMD EPYC), summing to 2.1 min.", "BoltzTraP2, band interpolation and Boltzmann transport (8 atoms, 10 bands, 196 irreducible k-points): 10 s on 4 vCPUs (AMD EPYC).", "BoltzTraP2, band interpolation and search for valleys (8 atoms, 10 bands, 196 irreducible k-points): 9 s on 4 vCPUs (AMD EPYC).", "Together these used 40 vCPU-minutes."]}}